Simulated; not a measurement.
{"formula": "CuHg2AlSe4", "space_group": "I-4", "property": "point defect", "of": {"defect": "Cu vacancy"}, "method": {"name": "r²SCAN+rVV10 supercell at one k-point, searched from several starting structures in PBEsol, corrected for its size, and set against HSE06's band edges", "program": "VASP 6.6.1, with our DFT code for the band edges and the permittivity, and pydefect 0.10.1 for the correction", "known_error": "This sort of defect wasn't checked systematically, but donors' levels deeper than 0.1 eV were 0.4 eV from measured ones on average, and anion vacancies' 0.6 eV; formation energies were 0.5 eV off for Schottky and Frenkel pairs, nearly all in halides, and a like calculation of neutral oxygen vacancies was 0.8 eV off."}, "notes": ["The remaining notes are on the crystal's structure and ground state.", "r²SCAN+rVV10 puts Cu's and Ag's filled d levels too high, so such a compound's gap is typically 0.6 to 1.1 eV too narrow, and can close."], "caution": "Some of these results are doubtful; see the notes after them.", "values": {"host_band_gap_eV": 0.87, "stable_charges": [0, -1], "transition_levels": [{"charges": "0/-1", "above_valence_band_eV": 0.02, "below_conduction_band_eV": 0.85, "kind": "shallow acceptor"}], "formation_energy_with_fermi_level_at_valence_band_top_eV": {"0": 0.64, "-1": 0.67}, "formation_energy_with_fermi_level_in_mid_gap_eV": 0.23, "growth_for_these_energies": {"favours_the_defect": "most", "chemical_potentials_from_elements_at_0_K_eV": {"Cu": -0.32}, "in_equilibrium_with": ["the phases into which the crystal would decompose, in its place", "solid HgSe from the Materials Project", "solid CuAlSe₂ from the Materials Project", "solid Cu₂AlSe₃ from OQMD", "solid HgAl₂Se₄ from the Materials Project"]}, "opposite_growth": {"chemical_potentials_from_elements_at_0_K_eV": {"Cu": 0.0}, "in_equilibrium_with": ["the phases into which the crystal would decompose, in its place", "elemental Cu"], "adds_to_formation_energy_eV": 0.32}}, "structure": {"cell": {"a": 5.887, "c": 11.466}, "sites": [["Cu", "2a", 0, 0, 0], ["Hg", "2b", 0, 0, 0.5], ["Hg", "2c", 0, 0.5, 0.25], ["Al", "2d", 0, 0.5, 0.75], ["Se", "8g", 0.21, 0.2506, 0.8758]], "relaxed_in": "r²SCAN+rVV10", "starting_structure": "a calculated one from the Alexandria database"}, "ground_state": {"method": "r²SCAN+rVV10", "program": "our DFT code", "energy_above_hull_meV_per_atom": 7, "magnetic_order": "none"}, "notes_on_the_results": {"notes": ["Charges from +1 to −1 were calculated, in a supercell of 48 atoms whose images lie 10.9 Å apart. There, at one mean-value k-point, away from Γ, VASP relaxed six defect structures with PBEsol, and then, with r²SCAN+rVV10, the best at each charge that the defect held. A relaxation stops, often at its first step in the second functional, once it is predicted to gain under 4 meV more in the first or 8 meV in the second, and that gain is counted. One that runs out of steps may have up to 50 meV left. The size correction (after Kumagai and Oba) uses a static permittivity of 16.1 to 18.8 by axis, from our DFT code's perturbation theory with r²SCAN. That functional gives this crystal a direct gap of only 0.18 eV, so the permittivity is a rough one, from a coarse k-mesh that avoids the points of high symmetry.", "Aligned by the mean electrostatic potential, HSE06's valence-band top lies 0.49 eV below r²SCAN+rVV10's, and its conduction-band bottom 0.23 eV above r²SCAN+rVV10's, whose gap is 0.16 eV with the supercell's settings. These values leave out spin–orbit coupling, which narrows the ground state's gap by 0.05 eV. Unless it is said below, a deep level stays put while those edges move, so its depth changes by that edge's shift.", "The level (0/−1) is shallow: no deeper state of its hole was found by a search that began in PBEsol, and a hydrogen-like model with a calculated band mass of 0.49 free-electron masses binds it by roughly 0.023 eV.", "At a charge of −1, its 4 nearest Se (at first 2.39 Å away) move about 0.15 Å inwards.", "These energies put the crystal 7 meV per atom above its competing phases of other formulas, which is within the functional's error, so it is taken as level with them, which narrows the chemical potentials' range or fixes them.", "With the Fermi level less than 0.21 eV below the conduction-band bottom its energy is below zero, so it would form until it had pushed the Fermi level back."]}, "run_times": {"this_property": ["Our DFT code, r²SCAN single point, 2 runs (8 atoms): 8 s (4×4×4 k-mesh) and 17 s (200 k-points) on 4 vCPUs (AMD EPYC).", "Our DFT code, r²SCAN single point with band energies, 4 runs (8 atoms): from 13 s (128 k-points, bands at 3 k-points) to 29 s (128 k-points, bands at 97 k-points) on 4 vCPUs (AMD EPYC), summing to 69 s.", "Our DFT code, HSE06 single point with band energies, 2 runs (8 atoms, 75 k-points): 59 s (bands at 1 k-point) and 81 s (bands at 3 k-points) on 16 vCPUs (AMD EPYC).", "Our DFT code, HSE06 single point (8 atoms, 75 k-points): 58 s on 16 vCPUs (AMD EPYC).", "Our DFT code, r²SCAN DFPT permittivity and Born charges with their ground state (8 atoms, 4×4×4 k-mesh): 3.1 min on 16 vCPUs (AMD EPYC).", "Our DFT code, r²SCAN DFPT Γ-point phonons with their ground state (8 atoms, 4×4×4 k-mesh): 12 min on 16 vCPUs (AMD EPYC).", "pydefect, finite-size charge corrections, 5 runs: 2 s each on 4 vCPUs (Intel Xeon), summing to 10 s.", "Its runs, timed or not, include those on the perfect crystal, and any on an element, but not those behind its hull of competing phases."]}}